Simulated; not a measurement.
{"formula": "MnCoSi", "space_group": "Pnma", "property": "lattice thermal conductivity", "of": {"temperature_K": 300}, "method": {"name": "the phonons' Boltzmann equation with three-phonon, four-phonon and isotope scattering but none by electrons or spins, and wave-like tunnelling between branches, on forces from r²SCAN", "program": "The DFT code, phono3py 4.13 and FourPhonon 1.3, with our own scripts for the force constants", "known_error": "In our test on six metals, against the lattice's part in published calculations that have the electrons' scattering, three came within 15% and three were about 2 to 4 times too high, and four carbides and nitrides that we checked for their high values were 4 to 9 times too high."}, "notes": ["The crystal is taken as perfectly ordered, and any mixing of its elements on one kind of site, as in a solid solution, would usually lower the conductivity, and greatly if their masses differ widely.", "The conductivity is a mean over directions, for the perfect lattice as it is at 0 K, whether or not that survives to this temperature.", "The force constants were fitted to the forces in 118 randomly displaced supercells, without the long-range forces of Born charges, which need a gap.", "The forces are those of the ferromagnetic state that was calculated, at 0 K. Heat that the spins carry is left out, and so is their scattering of phonons. That scattering would lower the lattice's part, above all where the spins are disordered.", "In r²SCAN the crystal has no gap, or one of under 0.1 eV. Heat that electrons carry, which is most of a good metal's, is left out, and so is their scattering of phonons. In our test, InAs, InSb and black phosphorus, whose calculated gaps are under 0.1 eV, came within 13% of their measured conductivities. Cu, TiC and θ-TaN came within 15% of the lattice's part in published calculations that have that scattering, but W was 4 times as high. Al was about 2 to 3.5 times as high as published even without it. TiN, HfN, TaC and NbC, which were checked for their high values, were 4 to 9 times as high as published lattice parts.", "The strongest bonds set the cubic forces' share, which says little of a loosely held atom.", "The carriers' medians are weighted by the heat that each mode carries, and that of the free path needn't be the product of the other two. These medians follow whichever modes still carry the heat, so more scattering can raise them.", "Branches are counted from the lowest at each wavevector.", "The phonons' mesh has 637 wavevectors, and a listed mode's share of the heat is that of all its equivalent wavevectors together. The modes nearest Γ also stand for the longer waves that the mesh misses, so their shares, and those of the lowest frequencies, depend on the mesh.", "Tunnelling between branches is in the conductivity, and is left out of the shares of the heat and of the medians. Tunnelling isn't calculated again for any figure in grains, with one isotope or without four-phonon scattering.", "The grains' walls are taken to scatter every phonon.", "The heat capacity and the diffusivity too are the vibrations' alone.", "The supercells' electrons are smeared by 0.2 eV, which weakens any anomaly that comes from the Fermi surface.", "Wavevectors q are in the reciprocal axes of the conventional cell.", "The remaining notes are on the crystal's structure and ground state.", "r²SCAN can give a metal moments that are too large, or that the real one lacks, and can choose the wrong order.", "r²SCAN's large moments on Mn made several metals' volumes over 5% too large in our tests."], "structure": {"cell": {"a": 5.764, "b": 3.705, "c": 6.743}, "sites": [["Mn", "4c", 0.0165, 0.25, 0.1872], ["Co", "4c", 0.1615, 0.25, 0.5581], ["Si", "4c", 0.2757, 0.25, 0.8784]], "relaxed_in": "r²SCAN", "starting_structure": "a measured one from the Crystallography Open Database"}, "values": {"conductivity_W_per_m_K": 13, "conductivity_by_axis_W_per_m_K": {"a": 11, "b": 14, "c": 15}, "isotopically_pure_conductivity_W_per_m_K": 13, "conductivity_in_100_nm_grains_W_per_m_K": 8.6, "lattice_thermal_diffusivity_mm2_per_s": 4.4, "isochoric_heat_capacity_MJ_per_m3_K": 2.99, "heat_carriers": {"median_free_path_nm": 36, "median_speed_km_per_s": 3.2, "median_lifetime_ps": 12, "percent_of_heat_capacity_that_carries_half_the_heat": 1.6}, "frequency_below_which_heat_is_carried_cm-1": {"50%": 94, "90%": 179}, "percent_of_heat_by_frequency_cm-1": {"0 to 50": 21, "50 to 75": 16, "75 to 100": 16, "100 to 125": 17, "125 to 150": 11, "150 to 175": 8, "175 to 200": 4, "200 to 225": 2, "over 225": 4}, "percent_of_heat_by_branch": {"1": 21, "2": 20, "3": 28, "4": 6, "5": 5, "6": 4, "7 to 36": 16}, "modes_that_carry_the_most_heat": [{"branch": 3, "at": "q = (0, 0, 1/7)", "equivalent_wavevectors": 2, "frequency_cm-1": 49, "speed_km_per_s": 6.8, "lifetime_ps": 67, "percent_of_heat": 3.7}, {"branch": 3, "at": "q = (1/7, 1/13, 1/7)", "equivalent_wavevectors": 8, "frequency_cm-1": 85, "speed_km_per_s": 6.2, "lifetime_ps": 16, "percent_of_heat": 2.4}, {"branch": 3, "at": "q = (1/7, 0, 1/7)", "equivalent_wavevectors": 4, "frequency_cm-1": 71, "speed_km_per_s": 6.3, "lifetime_ps": 25, "percent_of_heat": 2.3}, {"branch": 3, "at": "q = (0, 1/13, 0)", "equivalent_wavevectors": 2, "frequency_cm-1": 43, "speed_km_per_s": 6.1, "lifetime_ps": 48, "percent_of_heat": 2.1}, {"branch": 3, "at": "q = (0, 1/13, 1/7)", "equivalent_wavevectors": 4, "frequency_cm-1": 70, "speed_km_per_s": 6.8, "lifetime_ps": 21, "percent_of_heat": 2.0}, {"branch": 3, "at": "q = (1/7, 0, 0)", "equivalent_wavevectors": 2, "frequency_cm-1": 47, "speed_km_per_s": 5.5, "lifetime_ps": 39, "percent_of_heat": 1.8}, {"branch": 2, "at": "q = (0, 1/13, 0)", "equivalent_wavevectors": 2, "frequency_cm-1": 29, "speed_km_per_s": 4.1, "lifetime_ps": 76, "percent_of_heat": 1.5}, {"branch": 3, "at": "q = (1/7, 1/13, 0)", "equivalent_wavevectors": 4, "frequency_cm-1": 68, "speed_km_per_s": 6.0, "lifetime_ps": 18, "percent_of_heat": 1.5}], "heat_capacity_weighted_anharmonic_linewidth_percent_of_frequency": 0.79, "cubic_forces_at_classical_thermal_displacements_percent_of_harmonic": 15, "four_phonon_percent_of_heat_carrying_phonons_scattering": 4, "tunnelling_percent_of_conductivity": 1}, "ground_state": {"method": "r²SCAN", "program": "dft", "energy_above_hull_meV_per_atom": 0, "magnetic_order": "ferromagnetic"}, "notes_on_the_results": {"notes": ["The conductivity would be 5% higher without four-phonon scattering, and unchanged in the relaxation-time approximation.", "Our own correction for the longest sound waves, which phono3py's mesh samples poorly, gives 11% of the conductivity.", "A separate calculation of its harmonic spectrum, by frozen waves, found no imaginary mode at its own wavevectors."]}, "run_times": {"this_property": ["Drawing of randomly displaced supercells: 2 s on 4 vCPUs (Intel Xeon).", "r²SCAN single point, 122 runs (spin-polarised): from 35 s (36 atoms, 48 k-points) to 3.0 min (60 atoms, 42 k-points) on 16 vCPUs, summing to 2.9 h.", "phono3py and FourPhonon, phonon Boltzmann transport with three-phonon scattering and randomly sampled four-phonon processes, after a fit of force constants to given forces (12 atoms, 637 three-phonon q-points): 3.2 min on 16 vCPUs (Intel Xeon).", "Together these used 47 vCPU-hours."]}}